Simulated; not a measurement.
{"formula": "Sc2ZnC", "space_group": "P6_3/mmc", "property": "Bader charges", "method": {"name": "r²SCAN, with Bader's analysis of the density", "program": "our DFT code", "known_error": "In our tests on over 100 crystals, our DFT code's and VASP's mean charges of an element differed by 0.01 e in the median, and by about 0.3 e at most, in perchlorates, where our DFT code's match a calculation with all the electrons."}, "notes": ["A Bader charge is not an oxidation state: in a salt it's usually smaller, and in an alloy it also counts how the atoms share the space.", "Our own script averages the atoms' charges, and gives any maximum of the density on a bond between two like atoms of a non-metal or metalloid to those atoms.", "Electrons between the atoms, as in an electride, count as an atom's unless the density has a maximum there.", "The remaining notes are on the crystal's structure and ground state.", "r²SCAN can give a metal moments that are too large, or that the real one lacks, and can choose the wrong order."], "values": {"mean_charges_e": {"Sc": 1.62, "Zn": -1.01, "C": -2.23}, "mean_basin_volumes_Å3": {"Sc": 11.1, "Zn": 27.8, "C": 17.9}}, "structure": {"cell": {"a": 3.343, "c": 14.048}, "sites": [["Sc", "4f", "1/3", "2/3", 0.587], ["Zn", "2c", "1/3", "2/3", 0.25], ["C", "2a", 0, 0, 0]], "relaxed_in": "r²SCAN", "starting_structure": "a calculated one from the Open Quantum Materials Database"}, "ground_state": {"method": "r²SCAN", "program": "our DFT code", "energy_above_hull_meV_per_atom": 139, "magnetic_order": "antiferromagnetic"}, "run_times": {"this_property": ["Our DFT code, r²SCAN single point with Bader charges (8 atoms, 900 k-points, spin-polarised): 2.1 min on 4 vCPUs (Intel Xeon)."]}}